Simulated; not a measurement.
{"material": "amorphous Tm₂O₃ on SiGe", "family": "amorphous insulators on silicon, germanium and other cubic channels", "design": {"channel": "SiGe", "host": "Tm", "guest": null, "share": 0.4, "nitrogen": 0}, "what": "one periodic stack of amorphous Tm₂O₃ and SiGe(001), with two interfaces", "formula": "Tm46Ge44O85Si44", "method": "A stack is periodic, with two abrupt interfaces on SiGe(001), and has no native oxide, interlayer, hydrogen or fixed charge. The insulator has just enough extra anions to take the electrons of the faces' cut bonds. The channel is an unstrained, ordered cell of eight atoms, and not a random alloy. The insulator was melted and quenched between the faces by the learned potential PET-MAD, with every mass set to 25 u, under restraints that keep the channel whole, its back bonds free of anions, the anions apart and the film unpolarised. Then r²SCAN relaxed it for up to about eight steps at one k-point, with the channel's inner planes held, and lined up the two sides by the potentials at their atoms. The insulator's edges are medians over 6 cells of the glass alone, which PET-MAD quenched and r²SCAN relaxed. They are from PBE0 with 1/ε∞ of exact exchange, in one snapshot of PET-MAD's zero-point and 300 K vibrations. The channel's edges are HSE06's at r²SCAN's lattice, with the valence edge raised as spin–orbit coupling raises r²SCAN's. The code is our DFT code, but for the channel's lattice and spin–orbit shift and the glass's ε∞, which are VASP's.", "check_against_measurements": {"summary": "This method failed its check, against internal photoemission from one group on 12 channels and photoemission from seven groups on silicon. Between channels, a change in the insulator's conduction edge over the channel's valence edge was 0.68 eV off (root mean square), where 0.5 was allowed and predicting no change gives 0.70. A change of insulator was 0.69 eV off for electrons, against 0.64, and 0.87 for holes, against 0.92. Without silica, both were about twice as far off as predicting no change. Against internal photoemission, the conduction edges of insulators other than silica lay 0.5 eV too low on silicon, on average, and 0.5 eV too high on germanium. Barriers for holes were 0.7 eV too high on average, and Al₂O₃'s and HfO₂'s on silicon 0.9 to 2.3 eV too high. Nine of the alloy channels weren't compared, SiGe among them. The channel's gap, which the barrier for electrons subtracts, is unchecked, as are the density, the permittivity and the bonds.", "properties": {}}, "known_limit": "Where our DFT code holds a lanthanide's 4f shell in the core, it uses pslibrary's PAW files with an added f projector. That projector was set by agreement with VASP, so a repeat in VASP isn't wholly independent.", "caveats": ["The potential feels no long-range field, and it sets where the ions near the interface end up, and so the interface's dipole. Melting eight pairs again in r²SCAN moved their mean barriers by up to 0.7 eV, and the standard errors leave that out.", "A stack has a gap if r²SCAN gives it over 0.3 eV at its one k-point. The others are averaged in, and the mean is unsound if they are the majority.", "The learned potential treated Tm as Lu. DFT has Tm with its 4f shell in the core, so the edges leave out any 4f levels.", "By our own rule, a cell is partly crystallised if its cations' strongest Bragg peak is over half a perfect crystal's. Glassy ones have 0.15 to 0.4 of it, and some lie between.", "The hybrid's gaps of these glasses can miss those of real films by about 2 eV either way. Silica's is 9.9 eV against a measured 8.9 (Afanas'ev and Stesmans, 2000)."], "this_stack": {"electron_barrier_ev": 2.699, "hole_barrier_ev": 2.078, "r2scan_gap_at_one_k_point_ev": 1.111}, "mean_of_all_stacks": {"electron_barrier_ev": 2.409, "hole_barrier_ev": 2.367, "percent_with_a_gap": 100.0}, "partly_crystallised": false, "strongest_bragg_peak_of_the_cations": 0.322, "mean_atom_of_the_channel_faces": {"bonds_to_insulator_anions": 2.0, "bonds_to_insulator_cations": 0.0, "bonds_along_the_face": 0.0, "share_with_under_four_bonds": 0.0}, "largest_force_left_ev_angstrom": 0.234, "quench_ps": 14.4, "structure_from_learned_potential": {"lattice_angstrom": [[11.106, 0.0, 0.0], [0.0, 11.106, 0.0], [0.0, 0.0, 30.249]], "sites_fractional": [["Si", 0.0466, 0.0529, 0.4657], ["Ge", 0.2509, 0.2423, 0.4412], ["Si", 0.989, 0.453, 0.4573], ["Ge", 0.262, 0.7728, 0.4506], ["Si", 0.4789, 0.9639, 0.4656], ["Ge", 0.7576, 0.2649, 0.4592], ["Si", 0.4387, 0.4576, 0.4615], ["Ge", 0.7641, 0.7183, 0.4724], ["Si", 0.1133, 0.3661, 0.4041], ["Ge", 0.396, 0.1062, 0.411], ["Si", 0.1184, 0.8951, 0.4138], ["Ge", 0.3761, 0.6162, 0.4117], ["Si", 0.6068, 0.377, 0.4184], ["Ge", 0.884, 0.1242, 0.4166], ["Si", 0.6273, 0.8579, 0.4233], ["Ge", 0.8875, 0.6143, 0.4166], ["Si", 0.9925, 0.2407, 0.3637], ["Ge", 0.2487, 0.0025, 0.3656], ["Si", 0.0032, 0.7518, 0.3699], ["Ge", 0.2429, 0.5007, 0.3651], ["Si", 0.5061, 0.2485, 0.3677], ["Ge", 0.7457, 0.9926, 0.3728], ["Si", 0.5071, 0.7468, 0.3698], ["Ge", 0.7421, 0.5008, 0.3706], ["Si", 0.1223, 0.125, 0.3213], ["Ge", 0.3778, 0.375, 0.3213], ["Si", 0.1223, 0.625, 0.3213], ["Ge", 0.3778, 0.875, 0.3213], ["Si", 0.6223, 0.125, 0.3213], ["Ge", 0.8778, 0.375, 0.3213], ["Si", 0.6223, 0.625, 0.3213], ["Ge", 0.8778, 0.875, 0.3213], ["Si", 0.0027, 0.0, 0.2754], ["Ge", 0.2472, 0.25, 0.2754], ["Si", 0.0027, 0.5, 0.2754], ["Ge", 0.2472, 0.75, 0.2754], ["Si", 0.5027, 0.0, 0.2754], ["Ge", 0.7472, 0.25, 0.2754], ["Si", 0.5027, 0.5, 0.2754], ["Ge", 0.7472, 0.75, 0.2754], ["Si", 0.1223, 0.375, 0.2295], ["Ge", 0.3778, 0.125, 0.2295], ["Si", 0.1223, 0.875, 0.2295], ["Ge", 0.3778, 0.625, 0.2295], ["Si", 0.6223, 0.375, 0.2295], ["Ge", 0.8778, 0.125, 0.2295], ["Si", 0.6223, 0.875, 0.2295], ["Ge", 0.8778, 0.625, 0.2295], ["Si", 0.0027, 0.25, 0.1836], ["Ge", 0.2472, 0.0, 0.1836], ["Si", 0.0027, 0.75, 0.1836], ["Ge", 0.2472, 0.5, 0.1836], ["Si", 0.5027, 0.25, 0.1836], ["Ge", 0.7472, 0.0, 0.1836], ["Si", 0.5027, 0.75, 0.1836], ["Ge", 0.7472, 0.5, 0.1836], ["Si", 0.1223, 0.125, 0.1377], ["Ge", 0.3778, 0.375, 0.1377], ["Si", 0.1223, 0.625, 0.1377], ["Ge", 0.3778, 0.875, 0.1377], ["Si", 0.6223, 0.125, 0.1377], ["Ge", 0.8778, 0.375, 0.1377], ["Si", 0.6223, 0.625, 0.1377], ["Ge", 0.8778, 0.875, 0.1377], ["Si", 0.9987, 0.0037, 0.0925], ["Ge", 0.2484, 0.2512, 0.0891], ["Si", 0.006, 0.5022, 0.0894], ["Ge", 0.2464, 0.7491, 0.0904], ["Si", 0.5013, 0.0039, 0.0899], ["Ge", 0.7461, 0.2506, 0.0897], ["Si", 0.5021, 0.5018, 0.0923], ["Ge", 0.7459, 0.7526, 0.0923], ["Si", 0.1219, 0.3754, 0.0409], ["Ge", 0.3878, 0.1337, 0.0408], ["Si", 0.1189, 0.8817, 0.0472], ["Ge", 0.3779, 0.6208, 0.045], ["Si", 0.6213, 0.3824, 0.0451], ["Ge", 0.8772, 0.1243, 0.044], ["Si", 0.6177, 0.8736, 0.0454], ["Ge", 0.8895, 0.6435, 0.0465], ["Si", 0.0151, 0.2307, 0.9977], ["Ge", 0.2274, 0.0219, 0.0015], ["Si", 0.9879, 0.7867, 0.9968], ["Ge", 0.2744, 0.4801, 0.9935], ["Si", 0.4928, 0.2815, 0.9942], ["Ge", 0.7598, 0.9795, 0.9986], ["Si", 0.5156, 0.7321, 0.0006], ["Ge", 0.7426, 0.5316, 0.0055], ["Tm", 0.0317, 0.0891, 0.8124], ["O", 0.7248, 0.2119, 0.5126], ["Tm", 0.0277, 0.2901, 0.8913], ["O", 0.0721, 0.4776, 0.8836], ["Tm", 0.2603, 0.7508, 0.9368], ["O", 0.2632, 0.5552, 0.942], ["O", 0.2271, 0.2701, 0.8939], ["O", 0.2546, 0.4464, 0.595], ["O", 0.2095, 0.9628, 0.568], ["O", 0.9882, 0.0122, 0.5118], ["O", 0.7796, 0.0743, 0.5869], ["Tm", 0.9818, 0.4916, 0.8164], ["O", 0.4395, 0.5258, 0.5082], ["Tm", 0.7589, 0.8518, 0.5795], ["O", 0.7132, 0.8013, 0.7661], ["O", 0.0663, 0.6497, 0.57], ["O", 0.375, 0.8065, 0.6407], ["Tm", 0.2438, 0.5275, 0.8622], ["Tm", 0.8854, 0.2111, 0.5557], ["O", 0.9955, 0.6808, 0.8439], ["O", 0.0548, 0.7214, 0.9549], ["Tm", 0.5112, 0.9437, 0.6678], ["O", 0.4756, 0.0235, 0.6044], ["O", 0.8688, 0.7728, 0.5152], ["Tm", 0.861, 0.9992, 0.9015], ["O", 0.2963, 0.5917, 0.6989], ["Tm", 0.0765, 0.0234, 0.621], ["O", 0.4596, 0.7584, 0.9515], ["O", 0.1645, 0.9774, 0.6792], ["O", 0.801, 0.5046, 0.9523], ["O", 0.5614, 0.2467, 0.9491], ["O", 0.1218, 0.136, 0.981], ["O", 0.8467, 0.418, 0.8688], ["O", 0.6944, 0.8921, 0.6439], ["O", 0.6076, 0.2928, 0.8591], ["O", 0.0698, 0.5227, 0.6502], ["O", 0.1607, 0.3252, 0.7025], ["O", 0.16, 0.1484, 0.4803], ["O", 0.2682, 0.203, 0.6315], ["Tm", 0.5826, 0.144, 0.5634], ["O", 0.7076, 0.5997, 0.5083], ["O", 0.6138, 0.267, 0.6198], ["O", 0.5301, 0.5129, 0.6162], ["O", 0.6735, 0.3783, 0.7718], ["Tm", 0.5848, 0.4881, 0.8243], ["O", 0.3802, 1.0, 0.7172], ["O", 0.3324, 0.828, 0.7792], ["O", 0.5385, 0.9469, 0.8086], ["O", 0.6311, 0.0795, 0.7052], ["Tm", 0.978, 0.2577, 0.7243], ["O", 0.8021, 0.6575, 0.598], ["O", 0.8805, 0.3667, 0.478], ["O", 0.8438, 0.9412, 0.7074], ["Tm", 0.5669, 0.2444, 0.736], ["O", 0.2083, 0.9959, 0.8306], ["O", 0.1804, 0.7225, 0.497], ["O", 0.325, 0.3639, 0.4715], ["O", 0.7956, 0.727, 0.8977], ["Tm", 0.9381, 0.6033, 0.9096], ["O", 0.7936, 0.1711, 0.8815], ["O", 0.9685, 0.1474, 0.6617], ["Tm", 0.2546, 0.1484, 0.7034], ["O", 0.8555, 0.3913, 0.5813], ["Tm", 0.8147, 0.7534, 0.8257], ["Tm", 0.7852, 0.2687, 0.8177], ["Tm", 0.7202, 0.4203, 0.6342], ["Tm", 0.0932, 0.5885, 0.7183], ["O", 0.9972, 0.2852, 0.8207], ["O", 0.1217, 0.7688, 0.7463], ["O", 0.9425, 0.2835, 0.9562], ["Tm", 0.7939, 0.4969, 0.7342], ["Tm", 0.1512, 0.8012, 0.8148], ["O", 0.6857, 0.5717, 0.6839], ["Tm", 0.5179, 0.7648, 0.7829], ["Tm", 0.6168, 0.6678, 0.9098], ["O", 0.5301, 0.7717, 0.7086], ["O", 0.802, 0.3315, 0.6899], ["O", 0.768, 0.9521, 0.8441], ["Tm", 0.2516, 0.6312, 0.6292], ["O", 0.3776, 0.2224, 0.7596], ["O", 0.8047, 0.5717, 0.799], ["O", 0.2542, 0.9495, 0.949], ["Tm", 0.2823, 0.8219, 0.7062], ["Tm", 0.4289, 0.3419, 0.6207], ["O", 0.5946, 0.6809, 0.8409], ["O", 0.5112, 0.0291, 0.5105], ["Tm", 0.8851, 0.5587, 0.5452], ["Tm", 0.0552, 0.8322, 0.5377], ["Tm", 0.2349, 0.0781, 0.8935], ["O", 0.3925, 0.4265, 0.8345], ["O", 0.1065, 0.1063, 0.7483], ["Tm", 0.4965, 0.578, 0.6923], ["O", 0.3729, 0.8667, 0.4796], ["O", 0.4839, 0.5589, 0.7647], ["Tm", 0.6077, 0.0805, 0.8589], ["O", 0.0534, 0.4947, 0.5025], ["O", 0.7098, 0.0117, 0.9453], ["Tm", 0.2291, 0.5533, 0.5319], ["O", 0.4172, 0.1168, 0.869], ["O", 0.9617, 0.8758, 0.6004], ["O", 0.1806, 0.5248, 0.7929], ["O", 0.8925, 0.8875, 0.9772], ["Tm", 0.3738, 0.024, 0.7913], ["O", 0.6305, 0.6444, 0.987], ["O", 0.2537, 0.7187, 0.8708], ["O", 0.9737, 0.4463, 0.7466], ["Tm", 0.7374, 0.7672, 0.6977], ["Tm", 0.2605, 0.1534, 0.5609], ["Tm", 0.7217, 0.3452, 0.9154], ["Tm", 0.4303, 0.306, 0.8901], ["Tm", 0.3314, 0.4258, 0.7589], ["O", 0.0736, 0.2017, 0.5781], ["Tm", 0.1191, 0.3435, 0.6317], ["O", 0.1352, 0.7485, 0.6619], ["O", 0.8698, 0.1428, 0.7699], ["O", 0.3469, 0.6753, 0.5669], ["Tm", 0.3957, 0.8693, 0.5725], ["Tm", 0.0228, 0.9281, 0.727], ["O", 0.4586, 0.3779, 0.6954], ["Tm", 0.7808, 0.0778, 0.6603], ["O", 0.381, 0.3653, 0.9754], ["O", 0.9806, 0.9074, 0.7972], ["O", 0.0348, 0.0848, 0.8863], ["O", 0.9068, 0.6678, 0.7016], ["Tm", 0.5449, 0.6172, 0.5567], ["O", 0.4221, 0.2495, 0.5577], ["O", 0.5801, 0.8012, 0.5598], ["O", 0.6389, 0.1488, 0.7945], ["Tm", 0.7336, 0.9967, 0.7693], ["O", 0.5794, 0.4868, 0.9009], ["Tm", 0.9735, 0.6896, 0.6338]]}, "structure_after_r2scan": {"lattice_angstrom": [[11.106, 0.0, 0.0], [0.0, 11.106, 0.0], [0.0, 0.0, 30.249]], "sites_fractional": [["Si", 0.0422, 0.0497, 0.4646], ["Ge", 0.2506, 0.2412, 0.4414], ["Si", 0.9932, 0.454, 0.4558], ["Ge", 0.2655, 0.7736, 0.4524], ["Si", 0.4836, 0.9657, 0.4648], ["Ge", 0.7604, 0.2664, 0.4593], ["Si", 0.4399, 0.4575, 0.4606], ["Ge", 0.7698, 0.7179, 0.4716], ["Si", 0.1168, 0.3647, 0.4034], ["Ge", 0.3965, 0.1069, 0.4114], ["Si", 0.1219, 0.8921, 0.4144], ["Ge", 0.3767, 0.6182, 0.4122], ["Si", 0.6083, 0.3744, 0.4185], ["Ge", 0.8831, 0.1258, 0.416], ["Si", 0.6298, 0.8562, 0.4231], ["Ge", 0.8906, 0.6146, 0.4156], ["Si", 0.9926, 0.2414, 0.3633], ["Ge", 0.2487, 0.0027, 0.3657], ["Si", 0.0046, 0.7525, 0.3693], ["Ge", 0.2444, 0.5019, 0.3649], ["Si", 0.5058, 0.2481, 0.3673], ["Ge", 0.7462, 0.9926, 0.3722], ["Si", 0.5072, 0.7471, 0.3693], ["Ge", 0.7432, 0.5003, 0.3703], ["Si", 0.1223, 0.125, 0.3213], ["Ge", 0.3778, 0.375, 0.3213], ["Si", 0.1223, 0.625, 0.3213], ["Ge", 0.3778, 0.875, 0.3213], ["Si", 0.6223, 0.125, 0.3213], ["Ge", 0.8778, 0.375, 0.3213], ["Si", 0.6223, 0.625, 0.3213], ["Ge", 0.8778, 0.875, 0.3213], ["Si", 0.0027, 0.0, 0.2754], ["Ge", 0.2472, 0.25, 0.2754], ["Si", 0.0027, 0.5, 0.2754], ["Ge", 0.2472, 0.75, 0.2754], ["Si", 0.5027, 0.0, 0.2754], ["Ge", 0.7472, 0.25, 0.2754], ["Si", 0.5027, 0.5, 0.2754], ["Ge", 0.7472, 0.75, 0.2754], ["Si", 0.1223, 0.375, 0.2295], ["Ge", 0.3778, 0.125, 0.2295], ["Si", 0.1223, 0.875, 0.2295], ["Ge", 0.3778, 0.625, 0.2295], ["Si", 0.6223, 0.375, 0.2295], ["Ge", 0.8778, 0.125, 0.2295], ["Si", 0.6223, 0.875, 0.2295], ["Ge", 0.8778, 0.625, 0.2295], ["Si", 0.0027, 0.25, 0.1836], ["Ge", 0.2472, 0.0, 0.1836], ["Si", 0.0027, 0.75, 0.1836], ["Ge", 0.2472, 0.5, 0.1836], ["Si", 0.5027, 0.25, 0.1836], ["Ge", 0.7472, 0.0, 0.1836], ["Si", 0.5027, 0.75, 0.1836], ["Ge", 0.7472, 0.5, 0.1836], ["Si", 0.1223, 0.125, 0.1377], ["Ge", 0.3778, 0.375, 0.1377], ["Si", 0.1223, 0.625, 0.1377], ["Ge", 0.3778, 0.875, 0.1377], ["Si", 0.6223, 0.125, 0.1377], ["Ge", 0.8778, 0.375, 0.1377], ["Si", 0.6223, 0.625, 0.1377], ["Ge", 0.8778, 0.875, 0.1377], ["Si", 0.9975, 0.0037, 0.093], ["Ge", 0.2492, 0.2504, 0.0893], ["Si", 0.0062, 0.5017, 0.09], ["Ge", 0.2468, 0.7488, 0.0913], ["Si", 0.5007, 0.0038, 0.0904], ["Ge", 0.7468, 0.2498, 0.0906], ["Si", 0.5021, 0.5016, 0.0929], ["Ge", 0.7464, 0.752, 0.0928], ["Si", 0.1215, 0.3739, 0.0416], ["Ge", 0.3869, 0.1316, 0.0407], ["Si", 0.1192, 0.8801, 0.0486], ["Ge", 0.3766, 0.6206, 0.0459], ["Si", 0.6226, 0.3813, 0.046], ["Ge", 0.876, 0.1238, 0.0443], ["Si", 0.6176, 0.873, 0.0464], ["Ge", 0.8899, 0.6423, 0.0471], ["Si", 0.0153, 0.2295, 0.9985], ["Ge", 0.2258, 0.019, 0.0023], ["Si", 0.9893, 0.7856, 0.9984], ["Ge", 0.2743, 0.4778, 0.9954], ["Si", 0.4931, 0.281, 0.996], ["Ge", 0.7596, 0.9768, 0.9996], ["Si", 0.5162, 0.7302, 0.0023], ["Ge", 0.7429, 0.5308, 0.0069], ["Tm", 0.0293, 0.0724, 0.8104], ["O", 0.7307, 0.2122, 0.5127], ["Tm", 0.0255, 0.2861, 0.8904], ["O", 0.0721, 0.4739, 0.8849], ["Tm", 0.2626, 0.7468, 0.9375], ["O", 0.2627, 0.5524, 0.9443], ["O", 0.2289, 0.2688, 0.8943], ["O", 0.2551, 0.4523, 0.597], ["O", 0.202, 0.9516, 0.5714], ["O", 0.9846, 0.0132, 0.5114], ["O", 0.7942, 0.0869, 0.5918], ["Tm", 0.9833, 0.4944, 0.8171], ["O", 0.4468, 0.5221, 0.5078], ["Tm", 0.7599, 0.8538, 0.5801], ["O", 0.7149, 0.8071, 0.7654], ["O", 0.0763, 0.6487, 0.572], ["O", 0.3694, 0.8122, 0.6385], ["Tm", 0.2453, 0.5177, 0.8633], ["Tm", 0.8988, 0.2084, 0.554], ["O", 0.0016, 0.6805, 0.8461], ["O", 0.0576, 0.7213, 0.9569], ["Tm", 0.5069, 0.951, 0.6647], ["O", 0.4555, 0.0322, 0.5995], ["O", 0.8721, 0.7718, 0.5143], ["Tm", 0.8638, 0.0038, 0.9028], ["O", 0.3016, 0.5957, 0.6939], ["Tm", 0.065, 0.0201, 0.6256], ["O", 0.4612, 0.7583, 0.9533], ["O", 0.1488, 0.9754, 0.6855], ["O", 0.8012, 0.5062, 0.9538], ["O", 0.5623, 0.2461, 0.9512], ["O", 0.1201, 0.1328, 0.9822], ["O", 0.8464, 0.4227, 0.8694], ["O", 0.6768, 0.8842, 0.6402], ["O", 0.6105, 0.2883, 0.8608], ["O", 0.0485, 0.5109, 0.6523], ["O", 0.1793, 0.3474, 0.7081], ["O", 0.1528, 0.1474, 0.4767], ["O", 0.2772, 0.2105, 0.6365], ["Tm", 0.5849, 0.151, 0.563], ["O", 0.7126, 0.5962, 0.5055], ["O", 0.6143, 0.2702, 0.619], ["O", 0.5381, 0.515, 0.6162], ["O", 0.6795, 0.3825, 0.7753], ["Tm", 0.5851, 0.4888, 0.8261], ["O", 0.3783, 0.9992, 0.7166], ["O", 0.3359, 0.8311, 0.7798], ["O", 0.5394, 0.9497, 0.8096], ["O", 0.6296, 0.0823, 0.7038], ["Tm", 0.0008, 0.2605, 0.7332], ["O", 0.7983, 0.6511, 0.5951], ["O", 0.8834, 0.3699, 0.477], ["O", 0.8441, 0.9571, 0.7015], ["Tm", 0.5796, 0.2515, 0.7345], ["O", 0.2075, 0.9859, 0.8319], ["O", 0.1865, 0.7222, 0.4989], ["O", 0.3221, 0.3683, 0.4705], ["O", 0.7998, 0.7284, 0.8972], ["Tm", 0.9396, 0.6019, 0.9105], ["O", 0.8033, 0.1768, 0.8843], ["O", 0.9884, 0.1839, 0.6646], ["Tm", 0.2589, 0.1488, 0.7062], ["O", 0.8592, 0.3884, 0.5802], ["Tm", 0.8259, 0.7608, 0.8249], ["Tm", 0.7893, 0.2676, 0.8188], ["Tm", 0.7194, 0.427, 0.6329], ["Tm", 0.1111, 0.565, 0.7179], ["O", 0.9955, 0.2841, 0.8196], ["O", 0.1362, 0.7391, 0.749], ["O", 0.9432, 0.2823, 0.957], ["Tm", 0.7899, 0.4996, 0.7361], ["Tm", 0.1601, 0.793, 0.8152], ["O", 0.6918, 0.579, 0.6836], ["Tm", 0.5216, 0.7675, 0.7839], ["Tm", 0.6212, 0.6682, 0.9107], ["O", 0.5228, 0.7769, 0.7086], ["O", 0.7704, 0.3196, 0.6908], ["O", 0.7799, 0.9602, 0.843], ["Tm", 0.2511, 0.6442, 0.6265], ["O", 0.389, 0.221, 0.7594], ["O", 0.8112, 0.5808, 0.7984], ["O", 0.2537, 0.947, 0.9502], ["Tm", 0.2863, 0.8193, 0.7077], ["Tm", 0.4296, 0.3506, 0.6223], ["O", 0.5932, 0.6811, 0.8424], ["O", 0.5215, 0.0362, 0.508], ["Tm", 0.8874, 0.5536, 0.5431], ["Tm", 0.0586, 0.8316, 0.5398], ["Tm", 0.235, 0.0754, 0.8936], ["O", 0.3973, 0.4209, 0.8355], ["O", 0.1292, 0.1312, 0.7565], ["Tm", 0.4977, 0.5803, 0.6933], ["O", 0.3754, 0.8722, 0.4806], ["O", 0.4877, 0.5593, 0.7652], ["Tm", 0.6094, 0.0794, 0.8573], ["O", 0.0578, 0.4966, 0.501], ["O", 0.7093, 0.0088, 0.9466], ["Tm", 0.2368, 0.5464, 0.5323], ["O", 0.4174, 0.1142, 0.8682], ["O", 0.9575, 0.8692, 0.601], ["O", 0.1841, 0.5124, 0.7944], ["O", 0.8933, 0.8858, 0.9795], ["Tm", 0.3726, 0.0261, 0.7923], ["O", 0.6308, 0.6431, 0.9891], ["O", 0.259, 0.7106, 0.8721], ["O", 0.9695, 0.4488, 0.7467], ["Tm", 0.7279, 0.7763, 0.6958], ["Tm", 0.2793, 0.1392, 0.5711], ["Tm", 0.7245, 0.3457, 0.9169], ["Tm", 0.4335, 0.3011, 0.8909], ["Tm", 0.3374, 0.4136, 0.7604], ["O", 0.0837, 0.1925, 0.5806], ["Tm", 0.1169, 0.3379, 0.6349], ["O", 0.1262, 0.7468, 0.6642], ["O", 0.8748, 0.1422, 0.7686], ["O", 0.3567, 0.6718, 0.5653], ["Tm", 0.395, 0.864, 0.5691], ["Tm", 0.0073, 0.863, 0.7204], ["O", 0.4661, 0.3822, 0.6958], ["Tm", 0.7875, 0.1246, 0.6643], ["O", 0.3811, 0.3638, 0.9776], ["O", 0.9817, 0.8903, 0.7915], ["O", 0.0376, 0.0822, 0.8852], ["O", 0.9075, 0.6971, 0.7026], ["Tm", 0.5542, 0.6173, 0.5558], ["O", 0.4247, 0.2549, 0.5588], ["O", 0.5819, 0.8031, 0.5558], ["O", 0.6449, 0.1511, 0.7936], ["Tm", 0.7376, 0.002, 0.7655], ["O", 0.5819, 0.4864, 0.9023], ["Tm", 0.9681, 0.6785, 0.634]]}, "definitions": "The barrier for holes is the channel's valence edge less the insulator's, and that for electrons is the insulator's conduction edge less the channel's. By our own rule, the glass's valence edge passes over one filled level for every 20 anions, which in oxides usually puts it 0.2 to 0.7 eV under the highest, and with nitrogen can put it further. Its conduction edge passes over up to as many empty levels that are spread over fewer than ten atoms.", "run_times": ["r²SCAN and HSE06 on the channel's crystal in our DFT code (8 atoms): 40 s on 16 vCPUs (AMD EPYC).", "melt, quench and vibrations of the glass with PET-MAD, 6 runs (100 atoms): 1,040 to 2,305 s each on 4 vCPUs (AMD EPYC, Intel Xeon).", "r²SCAN relaxation of the glass in our DFT code, 6 runs (100 atoms): 101 to 878 s each on 16 vCPUs (AMD EPYC, Intel Xeon).", "levels of the glass in our DFT code, once with HSE06 and twice with dielectric-dependent PBE0, 6 runs (100 atoms): 205 to 472 s each on 16 vCPUs (AMD EPYC, Intel Xeon).", "melt and quench of the insulator on the channel with PET-MAD, 10 runs (219 atoms): 577 to 1,211 s each on 16 vCPUs (AMD EPYC, Intel Xeon).", "r²SCAN relaxation of the stack in our DFT code, 10 runs (219 atoms): 234 to 566 s each on 16 vCPUs (Intel Xeon)."]}